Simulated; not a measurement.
{"formula": "CuSnVS4", "space_group": "Imma", "property": "Bader charges", "method": {"name": "r²SCAN, with Bader's analysis of the density", "program": "our DFT code", "known_error": "In our tests on over 100 crystals, our DFT code's and VASP's mean charges of an element differed by 0.01 e in the median, and by about 0.3 e at most, in perchlorates, where our DFT code's match a calculation with all the electrons."}, "notes": ["A Bader charge is not an oxidation state: in a salt it's usually smaller, and in an alloy it also counts how the atoms share the space.", "Our own script averages the atoms' charges, and gives any maximum of the density on a bond between two like atoms of a non-metal or metalloid to those atoms.", "Electrons between the atoms, as in an electride, count as an atom's unless the density has a maximum there.", "The values leave out spin–orbit coupling.", "The remaining notes are on the crystal's structure and ground state.", "r²SCAN can give a metal moments that are too large, or that the real one lacks, and can choose the wrong order."], "caution": "The crystal's structure or ground state is in some doubt; see the notes after the results.", "values": {"mean_charges_e": {"Cu": 0.61, "Sn": 1.65, "V": 1.54, "S": -0.95}, "mean_basin_volumes_Å3": {"Cu": 14.3, "Sn": 14.5, "V": 9.9, "S": 23.7}}, "structure": {"cell": {"a": 7.023, "b": 7.316, "c": 10.385}, "sites": [["Cu", "4e", 0, 0.25, 0.6328], ["Sn", "4a", 0, 0, 0], ["V", "4c", 0.25, 0.25, 0.25], ["S", "8h", 0, 0.0153, 0.2469], ["S", "8i", 0.2461, 0.25, 0.4874]], "relaxed_in": "r²SCAN", "starting_structure": "a calculated one from the Materials Project"}, "ground_state": {"method": "r²SCAN", "program": "our DFT code", "energy_above_hull_meV_per_atom": 0, "magnetic_order": "antiferromagnetic"}, "notes_on_the_results": {"notes": ["The remaining notes are on the crystal's structure and ground state.", "The ground state's bands, in r²SCAN, touch or overlap only slightly, and that functional can close a real gap."]}, "run_times": {"this_property": ["Our DFT code, r²SCAN single point with Bader charges (28 atoms, 180 k-points, spin-polarised): 82 s on 16 vCPUs (AMD EPYC)."]}}